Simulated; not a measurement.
{"formula": "AuGeS", "space_group": "Pmn2_1", "property": "Bader charges", "method": {"name": "r²SCAN, with Bader's analysis of the density", "program": "our DFT code", "known_error": "In our tests on over 100 crystals, our DFT code's and VASP's mean charges of an element differed by 0.01 e in the median, and by about 0.3 e at most, in perchlorates, where our DFT code's match a calculation with all the electrons."}, "notes": ["A Bader charge is not an oxidation state: in a salt it's usually smaller, and in an alloy it also counts how the atoms share the space.", "Our own script averages the atoms' charges, and gives any maximum of the density on a bond between two like atoms of a non-metal or metalloid to those atoms.", "Electrons between the atoms, as in an electride, count as an atom's unless the density has a maximum there.", "The values leave out spin–orbit coupling."], "structure": {"cell": {"a": 3.937, "b": 5.08, "c": 6.068}, "sites": [["Au", "2a", 0, 0.236, 0], ["Ge", "2a", 0, 0.0608, 0.3904], ["S", "2a", 0, 0.4282, 0.6104]], "relaxed_in": "r²SCAN", "starting_structure": "a calculated one from the Alexandria database"}, "values": {"mean_charges_e": {"Au": -0.17, "Ge": 0.82, "S": -0.65}, "mean_basin_volumes_Å3": {"Au": 21.6, "Ge": 16.7, "S": 22.4}}, "ground_state": {"method": "r²SCAN", "program": "our DFT code", "energy_above_hull_meV_per_atom": 69, "magnetic_order": "none"}, "run_times": {"this_property": ["Our DFT code, r²SCAN single point with Bader charges (6 atoms, 756 k-points): 31 s on 4 vCPUs (AMD EPYC)."]}}